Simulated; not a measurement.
{"formula": "BaSrCu2", "space_group": "P-6m2", "property": "orbital make-up of the electronic states", "method": {"name": "r²SCAN+rVV10, with Löwdin's projections of the states", "program": "our DFT code", "known_error": "In our tests on 61 crystals, our DFT code and VASP agreed within 0.05 eV on a centre and 1 point on a share nine times in ten, but another choice of orbitals often changes a share by 10 to 60% of itself, and typically moves a centre by 0.1 eV, or by 0.3 for an early metal's d and 0.7 for a metal's p."}, "notes": ["Our DFT code projects the states on free atoms' orbitals, made orthogonal by Löwdin's method, and our own script averages over energy, so counts and shares are approximate.", "A shell's centre is the mean energy of the middle 80% of its filled states, over all its element's atoms, and its marks are the means around their 10% and 90% points. Its count includes its share of the bonds, so a formally empty shell has one too.", "Energies are from the Fermi level, and states are counted down to −12 eV, or −17 for Ba 5p. A shell may have gaps between its marks, so its centre is a mean and needn't be a level. Weight in a distant band can pull a mark far out, and the centre too.", "Densities of states are of both spins, and are converged to about 5%, except beside narrow peaks and in dips. Those at the Fermi level are averaged over about 0.1 eV, so beside a steep edge they take in its tail.", "The rest of the states lies in shells that aren't named, such as most elements' outer s, or in no orbital, as between the atoms. Most metals' empty p shells aren't projected on, so their neighbours' counts and shares take in part of that weight.", "The empty d shells of Ba and Sr are projected on for the shares, and not for the counts.", "The d shells of Ba and Sr are wide enough to take in part of the neighbours' states, so their weight at the Fermi level can be too high.", "These states are calculated without spin–orbit coupling, which would split Ba 5p."], "values": {"filled_shells": {"Ba 5p": {"electrons_per_atom": 6.0, "centre_eV": -14.25, "lower_mark_eV": -14.5, "upper_mark_eV": -14.1}, "Cu 3d": {"electrons_per_atom": 9.9, "centre_eV": -3.02, "lower_mark_eV": -3.6, "upper_mark_eV": -2.3}}, "states_at_the_fermi_level_per_eV_per_atom": 0.56, "mean_states_per_eV_per_atom_in_ranges_from_the_fermi_level": {"−1.5 to 0 eV": 0.48, "−0.3 to 0 eV": 0.49, "0 to 0.3 eV": 0.78, "0 to 1.5 eV": 1.11}, "shares_at_the_fermi_level_percent": {"Ba 5d": 41, "Sr 4d": 22, "Cu 3d": 5, "the rest": 33}, "states_at_the_fermi_level_per_eV_per_atom_of_its_element": {"Ba 5d": 0.91, "Sr 4d": 0.48, "Cu 3d": 0.051}}, "structure": {"cell": {"a": 4.333, "c": 16.05}, "sites": [["Ba", "2g", 0, 0, 0.3682], ["Sr", "2h", "1/3", "2/3", 0.1223], ["Cu", "1a", 0, 0, 0], ["Cu", "1d", "1/3", "2/3", 0.5], ["Cu", "1e", "2/3", "1/3", 0], ["Cu", "1f", "2/3", "1/3", 0.5]], "relaxed_in": "r²SCAN+rVV10", "starting_structure": "a calculated one from the Open Quantum Materials Database"}, "ground_state": {"method": "r²SCAN+rVV10", "program": "our DFT code", "energy_above_hull_meV_per_atom": 5, "magnetic_order": "none"}, "notes_on_the_results": {"notes": ["Within 1.5 eV of the Fermi level the density of states, per eV and atom and averaged over about 0.1 eV, is highest (1.77) at +1.30 eV. Within 1.5 eV of the Fermi level it is lowest (0.30) at −0.95 eV."]}, "run_times": {"this_property": ["Our DFT code, r²SCAN+rVV10 single point with density of states, 2 runs (8 atoms, 300 k-points, 1,296-point k-mesh for the density of states): 34 to 48 s each on 16 vCPUs (AMD EPYC).", "Of these, the runs added for the analysis of the shells (methods run: r²SCAN+rVV10) used 13 vCPU-minutes.", "Of these, the runs added for the analysis of the Fermi level (methods run: r²SCAN+rVV10) used 9.1 vCPU-minutes.", "A calculation may also rest on runs that weren't added for it."]}}